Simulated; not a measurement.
{"property": "XPS core-level shifts at a defect", "host": "wurtzite GaN", "formula": "GaN", "space_group": "P6_3mc", "defect": "As on a site of N next to Ca on a site of Ga", "symbol": "As_N–Ca_Ga(+3)", "charge": 3, "series": ["Core-level shifts of Ca in wurtzite GaN", "Core-level shifts of As in wurtzite GaN", "Core-level shifts of the host's atoms around a guest on a site of N next to Ca on a site of Ga in wurtzite GaN"], "method": "Every value is calculated by DFT, and not measured, in the plane-wave PAW program VASP 6.6.1. The cell has 156 sites, on a lattice from r²SCAN in our DFT code, with one mean-value k-point, a cutoff of 410 eV, a finer grid for the density than usual and the PAW files As_GW, Ca_sv, Ga_d_GW and N. The start is the lowest state of this charge in an earlier search of many sites, shapes and spins, in r²SCAN and HSE06. Its relaxation is in the meta-GGA r²SCAN, as a closed shell. That state's bonds, charges and core levels are used to choose at most three atoms, within 5.5 Å of the defect. On that structure, r²SCAN, the screened hybrid HSE06 and the GGA PBEsol give each one's binding energy as the difference of two total energies (ΔSCF), without and with a whole core hole. Its electron leaves the cell, the valence electrons relax, and the atoms and the other core electrons are held. The hole has no spin, and there is no spin–orbit coupling. Such an energy holds a constant of the PAW file, so only its shift is given, from a reference in the same supercell. Our own code aligns each cell with the perfect one by its far atoms' core levels, and takes out the potential of a charged defect's images, as Kumagai and Oba's point charges (Phys. Rev. B 89, 195205) in the crystal's calculated static permittivity. Bader charges are from critic2, with the smooth valence density summed in the whole density's basins, so they can differ from all-electron ones. The warm-ups start from neutral atoms' density, which in a charged cell draws a harmless warning from VASP's mixer (BRMIX).", "definitions": "A positive shift is to a higher binding energy. It's that between two peaks of one sample, with one Fermi level, in the limit of few defects. A defect that moves the Fermi level also moves all the peaks together, which isn't counted. A charged defect's own potential is counted, with no screening by free carriers or by a nearby defect of the other sign. The initial-state part is from the Kohn–Sham core level in the ground state, and the screening part is the rest, which is negative where the electrons screen the hole better than at the reference. The final state is the one that an SCF with a closed shell reached, and there are no satellites, widths or intensities. Few atoms lie beside a dilute defect, so a shift doesn't show that its peak could be seen. A small v is a vacancy.", "lab_check": "This method missed its lab check, whose mark was a mean miss of 25%. On 36 shifts of a host's atom with one or two known bonds changed, r²SCAN's mean miss was 0.63 eV, or 56% of the measured shifts' mean size (59% in HSE06 and 52% in PBEsol). Of the 34 that were measured at 0.3 eV or more, it gave 33 the right sign and 1 almost no shift, but it gave the smaller shift of Si–H in silicon the wrong sign. All are lines of O, C, Si, Ge or As, so no metal's line was checked, and none was measured at a lone defect in a bulk crystal. They are of the same bond at a surface, at an interface or in a film, where its strain, screening and charge differ. Our shift was too large in 13 of the 14 where our defect was charged (mostly O–H), and too small in 15 of the 22 where it was neutral. On 6 shifts between two forms of a guest, mostly in heavily doped or implanted samples, r²SCAN's mean miss was 2.55 eV (89%), with every sign right. Most of that miss is from two shifts in SiO₂ between forms of opposite charge, which it made about 2.5 times too large.", "known_error": "In our tests in r²SCAN, a cell about twice as large moved 35 shifts at 16 charged defects by a mean 0.02 eV (1.5% of their mean size) and at most 0.08, and 12 shifts at 6 neutral ones by a mean 0.04 eV (6%) and at most 0.15, at a deep defect in silicon. A cutoff of 600 eV with harder PAW files for the light elements moved 20 shifts by a mean 0.01 eV (0.7%). Like atoms' core levels in the perfect cells differ by up to 0.04 eV, and mostly by under 0.01, so a shift of under 0.1 eV means little. Searching 61 defects again, with three times the random moves, found a lower state at 7 of their 183 stable charges (4%).", "notes": ["This PAW file for As freezes the shallow 3d shell that holds the hole, which can put its shifts off, above all beside O or F. "], "lines": [{"line": "Ca 2p", "atom": "Ca1", "which": "the defect's own Ca", "neighbours_in_r²SCAN": "6 N at 2.21 to 2.49 Å, 4 Ga at 2.47 to 2.82 Å and 1 As at 2.62 Å", "Bader_charge_in_r²SCAN_e": 1.35, "against": "the line of Ca_Ga(-1) in the same crystal", "shift_eV": {"r²SCAN": 1.78, "HSE06": 1.83, "PBEsol": 1.67}, "agreement_between_methods": "The three methods agree on the sign. They span 0.16 eV, or 9% of their mean size.", "parts_in_r²SCAN_eV": {"initial_state": 2.1, "screening": -0.32}, "alignment_and_images_included_in_r²SCAN_eV": 1.31, "reference_sites_in_r²SCAN": [{"neighbours": "4 N at 2.22 to 2.24 Å", "Bader_charge_e": 1.43}]}, {"line": "As 3d", "atom": "As2", "which": "the defect's own As", "neighbours_in_r²SCAN": "2 N at 1.89 to 2.18 Å, 1 Ga at 2.39 Å and 1 Ca at 2.62 Å", "Bader_charge_in_r²SCAN_e": 0.3, "against": "the line of As_Ga(+2) in the same crystal", "shift_eV": {"r²SCAN": -1.83, "HSE06": -1.7, "PBEsol": -1.65}, "agreement_between_methods": "The three methods agree on the sign. They span 0.18 eV, or 10% of their mean size.", "parts_in_r²SCAN_eV": {"initial_state": -1.61, "screening": -0.22}, "alignment_and_images_included_in_r²SCAN_eV": 0.31, "reference_sites_in_r²SCAN": [{"neighbours": "4 N at 1.83 to 1.84 Å", "Bader_charge_e": 2.1}]}, {"line": "N 1s", "atom": "N3", "which": "the N whose bonds the defect changes most, or one of several such, which is on or near a site of its own, 1.7 Å from the nearest part of the defect", "neighbours_in_r²SCAN": "1 As at 1.89 Å, 2 Ga at 1.94 to 1.96 Å and 1 Ca at 2.24 Å", "Bader_charge_in_r²SCAN_e": -1.49, "against": "the line of N in the perfect crystal", "shift_eV": {"r²SCAN": 1.09, "HSE06": 1.15, "PBEsol": 1.02}, "agreement_between_methods": "The three methods agree on the sign. They span 0.13 eV, or 12% of their mean size.", "parts_in_r²SCAN_eV": {"initial_state": 1.31, "screening": -0.22}, "alignment_and_images_included_in_r²SCAN_eV": 0.99, "reference_sites_in_r²SCAN": [{"neighbours": "4 Ga at 1.95 Å", "Bader_charge_e": -1.61}]}], "structure_in_r²SCAN": {"shape": "One Ca lies between the sites, with 6 N at 2.21 to 2.49 Å, 4 Ga at 2.47 to 2.82 Å and 1 As at 2.62 Å. One As lies between the sites, with 2 N at 1.89 to 2.18 Å, 1 Ga at 2.39 Å and 1 Ca at 2.62 Å. A 4-fold site of Ga is empty, 1.56 Å from the Ca and 1.09 Å from the As. Those two atoms are 2.62 Å apart. Of the host's other atoms, these have drawn apart: Ga–N from 1.95 to 3.19 Å.", "largest_force_eV_per_Å": 0.02, "triplet_above_the_closed_shell_at_this_structure_and_k_point_eV": 1.22, "nearest_and_most_shifted_atoms": {"columns": "atom, x, y and z (Å from the defect's middle), Bader charge (e), and initial-state shift (eV; As 3d, Ca 2p, Ga 2p and N 1s) from its own site in the perfect crystal, or for one of the defect's own atoms from its reference", "rows": ["Ca1 1.116 0.755 0.342 +1.35 +2.10", "As2 -0.925 -0.773 -0.247 +0.30 -1.61", "N3 0.840 -1.135 -0.829 -1.49 +1.31", "N4 -0.341 -0.145 1.761 -1.46 +2.02", "N5 -0.111 2.193 -0.807 -1.62 -0.05", "Ga6 -1.736 -3.000 0.061 +1.42 +1.12", "N7 3.004 1.905 -0.721 -1.61 +1.48", "Ga8 1.422 3.151 -0.181 +1.56 +1.36", "N9 2.966 0.011 1.807 -1.61 +1.68", "N10 1.369 2.758 1.800 -1.62 +1.32", "Ga11 3.600 0.230 -0.001 +1.48 +2.43", "Ga12 -3.527 0.175 -0.031 +1.50 +1.75", "Ga13 -0.291 1.883 2.504 +1.56 +1.47", "Ga14 1.370 -1.039 2.508 +1.58 +1.54", "Ga15 -1.776 -0.838 -3.019 +1.50 +1.76", "Ga16 -1.878 -1.021 2.565 +1.63 +1.01"]}, "references": {"As_Ga(+2)": "One As lies on a 4-fold site of Ga, with 4 N at 1.83 to 1.84 Å.", "Ca_Ga(-1)": "One Ca lies on a 4-fold site of Ga, with 4 N at 2.22 to 2.24 Å."}, "primitive_cell_Å": ["3.1839 0.0000 0.0000", "-1.5920 2.7574 0.0000", "0.0000 0.0000 5.1846"], "supercell_matrix": [[3, -1, 1], [-2, -3, 2], [1, -2, -2]], "nearest_image_Å": 12.6}, "run_times": ["r²SCAN relaxation in VASP, with core levels and a triplet's single point, 3 runs (156 atoms): 820 to 2,644 s each on 16 vCPUs (AMD EPYC, Intel Xeon).", "r²SCAN relaxation of the perfect cell in VASP, with core levels (156 atoms): 701 s on 16 vCPUs (AMD EPYC).", "r²SCAN single point in VASP, and its Bader charges in critic2, 4 runs (156 atoms): 464 to 605 s each on 16 vCPUs (AMD EPYC).", "r²SCAN single points without a core hole and with each, in VASP, from a semilocal warm-up, 4 runs (156 atoms): 970 to 2,710 s each on 16 vCPUs (AMD EPYC).", "HSE06 single point without a core hole, in VASP, from a semilocal warm-up, 4 runs (156 atoms): 2,065 to 3,109 s each on 16 vCPUs (AMD EPYC).", "HSE06 single point with a core hole, in VASP, from a semilocal warm-up, 6 runs (156 atoms): 1,604 to 3,109 s each on 16 vCPUs (AMD EPYC, Intel Xeon).", "PBEsol single points without a core hole and with each, in VASP, from a semilocal warm-up, 4 runs (156 atoms): 424 to 1,196 s each on 16 vCPUs (AMD EPYC).", "PBEsol single point without a core hole, in VASP, from a semilocal warm-up (156 atoms): 181 s on 16 vCPUs (Intel Xeon)."]}